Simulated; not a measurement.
{"formula": "La2AgAu6", "space_group": "P-3m1", "property": "electric field gradients and quadrupole couplings", "method": {"name": "r²SCAN", "program": "dft", "known_error": "These runs use's own PAW data, which differ from the ground state's."}, "notes": ["The gradients are for atoms at rest. Vzz is the tensor's principal value of largest size. A coupling is the size of eQVzz/h, for the isotope's tabulated quadrupole moment Q (Stone, IAEA, INDC(NDS)-0833, 2021).", "Spin–orbit coupling is left out, which can move the gradients at and beside Au. In our tests it moved some heavy elements' by next to nothing, and Bi's in Bi₂Se₃ by over half."], "caution": "Some of these results are doubtful; see the notes after them.", "values": {"sites": {"La": {"Vzz_1e21_V_per_m2": -5.02, "asymmetry": 0.0, "isotope": "139La", "quadrupole_coupling_size_MHz": 25.0, "highest_NQR_line_MHz": 5.36}, "Ag": {"Vzz_1e21_V_per_m2": -1.19, "asymmetry": 0.0}, "Au": {"Vzz_1e21_V_per_m2": -12.6, "asymmetry": 0.01, "Vzz_axis": "at 33° to its shortest bond (to Ag)", "isotope": "197Au", "quadrupole_coupling_size_MHz": 167, "highest_NQR_line_MHz": 83.6}}}, "structure": {"cell": {"a": 6.436, "c": 5.587}, "sites": [["La", "2d", "1/3", "2/3", 0.1734], ["Ag", "1a", 0, 0, 0], ["Au", "6i", 0.1841, 0.8159, 0.6789]], "relaxed_in": "r²SCAN", "starting_structure": "a calculated one from the Alexandria database"}, "ground_state": {"method": "r²SCAN", "program": "dft", "energy_above_hull_meV_per_atom": 88, "magnetic_order": "none"}, "notes_on_the_results": {"notes": ["Among the atoms of Au, Vzz lies along 3 different directions.", "By Löwdin's projections in the DFT code, Au's d orbitals hold 9.70 electrons, and dxy + dx²−y² − (dxz + dyz)/2 − dz² is −0.03, with z along the axis of Vzz. These counts move charge from anions to cations, so they compare only between sites with like neighbours, and to about 0.03 electron. A positive imbalance makes Vzz more positive, but uneven p orbitals, which aren't counted, often outweigh it.", "The gradient at Au is less sure than the known error says. Those of linear gold(I) were 11 to 38% too small, and those of square-planar gold(III) up to 1.9 mm/s off, most of all where the measured one is near zero.", "At La and Ag, a coarser mesh of k-points may change the gradient by up to a quarter, or by 0.04 × 10²¹ V/m² where it is small."]}, "run_times": {"this_property": ["r²SCAN single point with electric field gradients (9 atoms, 2,535 k-points): 2.1 min on 4 vCPUs (Intel Xeon).", "r²SCAN single point with electric field gradients on a coarser k-mesh as a check (9 atoms, 1,125 k-points): 41 s on 4 vCPUs (Intel Xeon).", "r²SCAN single point (9 atoms, 576 k-points): 48 s on 4 vCPUs (Intel Xeon).", "Together these used 14 vCPU-minutes."]}}